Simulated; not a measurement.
{"formula": "Zr2PS2", "space_group": "R-3m", "property": "relaxed structure and formation energy", "method": {"name": "r²SCAN+rVV10", "program": "dft", "known_error": "On layered crystals in our tests, it missed measured formation enthalpies by 0.08 eV per atom and volumes by 1.9% on average. Its competing phases and elements may have used any of our builds. Put on one zero, their energies agreed within 0.13 meV per atom in nine of ten, but about one magnetic run in fifty ended in another state."}, "notes": ["A learned potential took the relaxation's first steps, and DFT finished it. No distortion of lower symmetry was looked for, except any that an order of spins or orbitals brings, so the crystal may be unstable against one.", "The hull is built from a list of measured and predicted phases of these elements, in the same method. Most of those were relaxed by a learned potential and then loosely by DFT, which in a few left the potential's cell as it was.", "In our tests the cohesive energies of 22 transition metals missed by 0.4 eV per atom on average, and a compound carries its elements' errors in proportion.", "The states at the Fermi level are averaged over about 0.1 eV.", "Our list of phases has no other structure of this formula, so none was compared."], "structure": {"cell": {"a": 3.679, "c": 26.827}, "sites": [["Zr", "6c", 0, 0, 0.3917], ["P", "3a", 0, 0, 0], ["S", "6c", 0, 0, 0.2212]], "relaxed_in": "r²SCAN+rVV10", "before_relaxation": {"source": "a calculated one, made by putting other elements into a structure from the Materials Project or the Crystallography Open Database and relaxing it with the learned potential PET-OMat", "space_group": "R-3m", "cell": {"a": 3.694, "c": 28.058}, "sites": [["Zr", "6c", 0, 0, 0.3891], ["P", "3a", 0, 0, 0], ["S", "6c", 0, 0, 0.2262]]}}, "values": {"formation_energy_eV_per_atom": -1.677, "energy_above_hull_meV_per_atom": 36, "cohesive_energy_eV_per_atom": 6.01, "band_gap_eV": 0.0, "states_at_fermi_level_per_eV_per_atom": 0.34, "unenhanced_sommerfeld_coefficient_mJ_per_K2_per_mol_of_atoms": 0.81, "density_g_per_cm3": 4.4, "volume_Å3_per_atom": 20.97, "magnetic_order": "none", "dimensions_of_bonding": 2, "is_polar": false, "nearest_neighbours_Å": {"Zr–S": 2.57, "Zr–P": 2.64}, "neighbours": {"Zr": "3 S at 2.57 Å and 3 P at 2.64 Å [ZrS₃P₃ octahedron]", "P": "6 Zr at 2.64 Å", "S": "3 Zr at 2.57 Å"}, "shortest_distances_of_other_pairs_Å": {"Zr–Zr": 3.68}, "lowest_mixture_of_other_formulas": [{"formula": "Zr5S8", "space_group": "R-3m", "share_of_atoms": 0.52, "formation_energy_eV_per_atom": -1.872, "structure_is_by_analogy": true}, {"formula": "ZrP", "space_group": "P6_3/mmc", "share_of_atoms": 0.24, "formation_energy_eV_per_atom": -1.574, "structure_is_from": "the Materials Project"}, {"formula": "ZrPS", "space_group": "Immm", "share_of_atoms": 0.24, "formation_energy_eV_per_atom": -1.506, "structure_is_from": "Alexandria"}], "energy_above_that_mixture_meV_per_atom": 36}, "notes_on_the_results": {"notes": ["Through its 3 P and 3 S, Zr shares edges with 9 Zr, and corners with 3 Zr (Zr–P–Zr 180°).", "The strongest bonds, judged by their lengths, form layers, and the shortest contact between those is S–S at 3.62 Å.", "The formation energy is relative to ω-Zr (lower in r²SCAN+rVV10 than its usual form), black P (measured enthalpies usually start from red P or else from white P, which lies higher) and orthorhombic S₈.", "No lower state came from starting with parallel spins."]}, "run_times": {"relaxation_and_ground_state": ["The learned potential PET-MAD, first guess at the structure, which DFT may not use (5 atoms): 11 s on 4 vCPUs (AMD EPYC).", "r²SCAN+rVV10 single point, 4 runs (5 atoms): from 6 s (432 k-points, light settings) to 8 s (432 k-points, spin-polarised, light settings) on 4 vCPUs (AMD EPYC), summing to 29 s.", "r²SCAN+rVV10 relaxation (5 atoms, 432 k-points, 7 steps): 16 s on 4 vCPUs (AMD EPYC).", "r²SCAN+rVV10 relaxation (5 atoms, 1,024 k-points, 4 steps): 8 s on 16 vCPUs (AMD EPYC).", "r²SCAN+rVV10 single point with band energies (5 atoms, 512 k-points, bands at 267 k-points): 7 s on 16 vCPUs (AMD EPYC).", "Together these used 7.7 vCPU-minutes."]}}